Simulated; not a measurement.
{"formula": "Na3Bi2NpS6", "space_group": "C2/m", "property": "magnetic ground state among collinear orders", "method": {"name": "r²SCAN", "program": "dft", "known_error": "On compounds of Ce, Yb and the actinides in our tests, it told rightly whether a magnet has a net moment or is an antiferromagnet in 29 of 41, and gave moments to 30 of 43 that have no magnetic order."}, "notes": ["The moments are spins alone, and a site's is that within a sphere whose radius is about 0.4 of its atom's shortest bond.", "The values with spin–orbit coupling rest on a further run, with no atom moved and the spins started along c. All the others leave it out. A small change in an actinide's spin doesn't show that the coupling matters little.", "A partly filled 5f shell has several states in r²SCAN, and a calculation can end in one that is up to 0.1 eV per atom above the lowest, with another gap and another ranking of the magnetic orders.", "The moments on neptunium are the spins alone, without the orbital moment, which opposes the spin and is usually as large or larger. The real moments on neptunium, and their order, may be quite different, or they may vanish.", "r²SCAN puts the filled 5f levels of neptunium too high and the empty ones too low, so the real gap may be much wider than r²SCAN's.", "The ground state's two gaps alone don't show whether spin–orbit coupling has inverted the bands.", "With spin–orbit coupling a gap in r²SCAN is usually too narrow, unless the bands are inverted, so it needn't be nearer the real one than the gap without."], "caution": "Some of these results are doubtful; see the notes after them.", "structure": {"cell": {"a": 7.035, "b": 12.183, "c": 7.113, "beta": 109.21}, "sites": [["Na", "2a", 0, 0, 0], ["Na", "4g", 0, 0.33, 0], ["Bi", "4h", 0, 0.1664, 0.5], ["Np", "2d", 0, 0.5, 0.5], ["S", "4i", 0.2469, 0, 0.7381], ["S", "8j", 0.2452, 0.3339, 0.7374]], "relaxed_in": "r²SCAN", "starting_structure": "a calculated one from the Alexandria database"}, "values": {"magnetic_order": "antiferromagnetic", "kind_of_order_is_decided_in_this_method": false, "net_moment_μB_per_formula_unit": 0.0, "site_moments_μB": {"Np": [3.66, -3.66]}, "with_spin_orbit": {"sizes_of_spin_moments_μB": {"Np": 3.5}}, "without_it_on_the_same_k_points": {"sizes_of_spin_moments_μB": {"Np": 3.66}}, "list_of_orders_from_another_structure_or_filling": [{"order": "the ground state's order (spins opposed in 2/3 of the Np–Np pairs at 7.03 Å and none at 7.11 Å)", "energy_meV_per_magnetic_atom": -209}, {"order": "spins opposed in 2/3 of the Np–Np pairs at 7.03 Å and all at 7.11 Å", "energy_meV_per_magnetic_atom": -209}, {"order": "spins opposed in none of the Np–Np pairs at 7.03 Å and all at 7.11 Å", "energy_meV_per_magnetic_atom": -207}, {"order": "parallel spins", "energy_meV_per_magnetic_atom": 0}]}, "ground_state": {"method": "r²SCAN", "program": "dft", "energy_above_hull_meV_per_atom": 2}, "notes_on_the_results": {"notes": ["By their coarse meshes of k-points, the list's energies can be several meV off.", "The runs in the list of orders had another structure, spin state or filling of the orbitals than the ground state, so their energies don't measure the coupling of its spins.", "Spins are opposed in 2/3 of the Np–Np pairs at 7.03 Å and in none at 7.11 Å. The spins form alternating (110) layers, 5.8 Å apart. With its spins parallel, the net moment is 4.00 μB per formula unit, which counts the spin outside the spheres too.", "This is the lowest state found from six collinear starts. The list's distances and energies, per Np, are from rougher runs with fewer k-points, on the structure relaxed from parallel spins. With the full k-points, and relaxed only where that promised a gain, this state lies 209 meV per Np below parallel spins. Relaxing this order promised next to no gain, so its structure is the one to which the parallel start relaxed. The list leaves out further states, from −1.2 up.", "Its orders lie further apart than couplings of spins could put them, mostly by their fillings of the 5f orbitals, so the order is in doubt."]}}